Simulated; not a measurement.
{"formula": "C10H14ClN5O4", "space_group": "P2_1/m", "property": "orbital make-up of the electronic states", "method": {"name": "r²SCAN+rVV10, with Löwdin's projections of the states", "program": "our DFT code", "known_error": "In our tests on 61 crystals, our DFT code and VASP agreed within 0.05 eV on a centre and 1 point on a share nine times in ten, but another choice of orbitals often changes a share by 10 to 60% of itself, and typically moves a centre by 0.1 eV, or by 0.3 for an early metal's d and 0.7 for a metal's p."}, "notes": ["Our DFT code projects the states on free atoms' orbitals, made orthogonal by Löwdin's method, and our own script averages over energy, so counts and shares are approximate.", "A shell's centre is the mean energy of the middle 80% of its filled states, over all its element's atoms, and its marks are the means around their 10% and 90% points. Its count includes its share of the bonds, so a formally empty shell has one too.", "Energies are from the valence-band top, and states are counted down to −12 eV. A shell may have gaps between its marks, so its centre is a mean and needn't be a level. Weight in a distant band can pull a mark far out, and the centre too.", "The shares of the highest filled and the lowest empty state are means over any states that are degenerate with them. Those within 0.3 eV can differ, since a flatter band nearby can outweigh that state.", "The rest of the states lies in shells that aren't named, such as most elements' outer s, or in no orbital, as between the atoms.", "The remaining notes are on the crystal's structure and ground state.", "In a crystal of molecules, the gap in r²SCAN+rVV10 was typically 35 to 45% narrower than by G₀W₀ in our tests."], "caution": "Some of these results are doubtful; see the notes after them.", "values": {"filled_shells": {"C 2p": {"electrons_per_atom": 2.5, "centre_eV": -5.42, "lower_mark_eV": -9.7, "upper_mark_eV": -1.1}, "H 1s": {"electrons_per_atom": 0.6, "centre_eV": -6.58, "lower_mark_eV": -10.8, "upper_mark_eV": -3.7}, "O 2p": {"electrons_per_atom": 4.7, "centre_eV": -2.89, "lower_mark_eV": -7.0, "upper_mark_eV": -0.8}, "N 2p": {"electrons_per_atom": 3.6, "centre_eV": -6.44, "lower_mark_eV": -10.8, "upper_mark_eV": -2.3}, "Cl 3p": {"electrons_per_atom": 5.7, "centre_eV": -0.3, "lower_mark_eV": -0.8, "upper_mark_eV": -0.1}}, "shares_within_0.3_eV_of_the_valence_band_top_percent": {"Cl 3p": 61, "C 2p": 29, "N 2p": 5, "O 2p": 3, "the rest": 2}, "shares_within_0.3_eV_of_the_conduction_band_bottom_percent": {"N 2p": 51, "C 2p": 44, "the rest": 4}, "shares_of_the_highest_filled_state_percent": {"C 2p": 80, "N 2p": 13, "Cl 3p": 5, "O 2p": 2, "the rest": 1}, "shares_of_the_lowest_empty_state_percent": {"N 2p": 50, "C 2p": 44, "O 2p": 1, "the rest": 5}}, "structure": {"cell": {"a": 5.051, "b": 22.676, "c": 5.728, "beta": 109.98}, "sites": [["C", "4f", 0.0748, 0.0194, 0.4461], ["C", "4f", 0.2722, 0.0991, 0.3603], ["C", "4f", 0.2146, 0.6423, 0.1249], ["C", "4f", 0.3254, 0.0532, 0.2283], ["C", "4f", 0.327, 0.695, 0.0246], ["H", "2e", 0.7777, 0.25, 0.7357], ["H", "2e", 1.0115, 0.25, 1.029], ["H", "4f", 0.043, 0.1039, 0.6142], ["H", "4f", 0.2213, 0.539, 0.2109], ["H", "4f", 0.3263, 0.1455, 0.3671], ["H", "4f", 0.2772, 0.6916, 0.824], ["H", "4f", 0.4393, 0.0531, 0.0995], ["H", "4f", 0.4444, 0.197, 0.8873], ["O", "4f", 0.0455, 0.6521, 0.2376], ["O", "4f", 0.3045, 0.5925, 0.0886], ["N", "2e", 0.7984, 0.25, 0.9207], ["N", "4f", 0.116, 0.0772, 0.4936], ["N", "4f", 0.2011, 0.0041, 0.2836], ["Cl", "2e", 0.3396, 0.25, 0.3822]], "relaxed_in": "r²SCAN+rVV10", "starting_structure": "a measured one from the Crystallography Open Database"}, "ground_state": {"method": "r²SCAN+rVV10", "program": "our DFT code", "energy_above_hull_meV_per_atom": 163, "magnetic_order": "none"}, "notes_on_the_results": {"notes": ["What a shell has below the lowest energy that is counted, as in the 2s bands of N, O and F, is left out, so its count can be short. That limit may run through a band here, so the marks and centres of H 1s and N 2p may depend on it.", "The remaining notes are on the crystal's structure and ground state.", "Its volume ends 7% smaller than in the measured structure from which it began. The calculation leaves out thermal and zero-point expansion."]}, "run_times": {"this_property": ["Our DFT code, r²SCAN+rVV10 single point with density of states (68 atoms, 90 k-points, 396-point k-mesh for the density of states): 2.1 min on 16 vCPUs (AMD EPYC)."]}}